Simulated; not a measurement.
{"formula": "MgCdS2", "space_group": "P3m1", "property": "band gap under pressure", "method": {"name": "r²SCAN, from cells of slightly less and more volume with the shape and atoms relaxed, at 0 K", "program": "dft", "known_error": "In our tests of r²SCAN on nine mostly stiff crystals without moments, the gap's dE/d ln V was on average 1.0 eV from the measured one and its dE/dP 7 meV per GPa, though a soft crystal's error per GPa can be many times that."}, "notes": ["The remaining notes are on the crystal's structure and ground state.", "The gap in r²SCAN is typically 20 to 30% too narrow, by our tests."], "structure": {"cell": {"a": 4.093, "c": 6.627}, "sites": [["Mg", "1a", 0, 0, 0], ["Cd", "1b", "1/3", "2/3", 0.4938], ["S", "1a", 0, 0, 0.6296], ["S", "1b", "1/3", "2/3", 0.1094]], "relaxed_in": "r²SCAN", "starting_structure": "a calculated one from the Open Quantum Materials Database"}, "values": {"gap_slope_with_pressure_meV_per_GPa": 50.8, "gap_slope_with_log_volume_eV": -3.04, "least_direct_gap_slope_with_log_volume_eV": -3.04, "hydrostatic_bulk_modulus_GPa": 59.8}, "ground_state": {"method": "r²SCAN", "program": "dft", "energy_above_hull_meV_per_atom": 16, "band_gap_eV": 2.49, "magnetic_order": "none"}, "notes_on_the_results": {"notes": ["With 2% less and more volume (steps of 0.02 in ln V), and the shape and atoms relaxed, the pressure changes by +1.25 and −1.15 GPa, which is a bulk modulus of 59.8 GPa. Each 1% of volume changes a by 0.34% and c by 0.32%.", "The r²SCAN gap changes by +61 meV when squeezed and by −61 meV when stretched, so dE/d ln V is −3.04 eV and dE/dP is 50.8 meV per GPa.", "The gap stays direct, so the least direct gap has nearly the same slope."]}, "run_times": {"this_property": ["r²SCAN relaxation in a fixed cell, 5 runs (4 atoms, 450 k-points): from 9 s (1 step) to 15 s (4 steps) on 4 vCPUs (AMD EPYC), summing to 57 s.", "r²SCAN single point with band energies, 3 runs (4 atoms, 144 k-points, bands at 46 k-points): 6 to 7 s each on 4 vCPUs (AMD EPYC), summing to 20 s.", "Together these used 5.1 vCPU-minutes."]}}